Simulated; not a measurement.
{"formula": "ZrRh3", "space_group": "Pm-3m", "property": "sound speeds, the Debye temperature, and rough estimates of the thermal conductivity", "method": {"name": "Christoffel's equation for sound, starting from the crystal as relaxed in SCAN", "program": "VASP 6.6.1", "run_in": "SCAN", "by_quantity": ["Debye temperature, longitudinal speed of sound, transverse speed of sound: SCAN, from the elastic constants"], "in_general": "The elastic constants, from strained cells in the ground state's own method, give the speeds and the Debye temperature. Cahill's model gives the conductivity of a glass, and Slack's formula a rough one for the crystal, with no scattering calculated and the anharmonicity guessed from Poisson's ratio. In our test on 51 measured crystals, with r²SCAN's elastic constants, Slack's was typically off by a factor of 2.6, either way. The ground state's own program gives the stresses. Our own scripts fit the elastic constants to them, and apply the published formulas."}, "structure": {"cell": {"a": 3.918}, "sites": [["Zr", "1a", 0, 0, 0], ["Rh", "3c", 0, 0.5, 0.5]], "relaxed_in": "SCAN", "starting_structure": "a measured one from the Crystallography Open Database"}, "values": {"longitudinal_sound_speed_of_a_polycrystal_in_km/s": 6.09, "shear_sound_speed_of_a_polycrystal_in_km/s": 3.41, "Debye_mean_of_the_sound_speeds_in_km/s": 3.77, "highest_sound_speed_in_any_direction_in_km/s": 6.39, "lowest_sound_speed_in_any_direction_in_km/s": 2.9, "acoustic_impedance_of_a_polycrystal_in_MRayl": 67.3, "Debye_temperature_from_the_elastic_constants_in_K": 455, "least_lattice_thermal_conductivity_at_300_K_by_Cahill's_model_in_W/(m_K)": 1.02, "lattice_thermal_conductivity_at_300_K_by_Slack's_formula_in_W/(m_K)": null}, "notes_on_the_results": {"notes": ["Sound, from the elastic constants by VASP's SCAN: in a polycrystal 6.09 km/s lengthwise and 3.41 in shear, from a bulk modulus of 239 GPa, a shear modulus of 128 GPa and a density of 11.04 g/cm³. Its acoustic impedance is 67.3 MRayl.", "The three waves' speeds in km/s are 5.73, 3.80 and 3.80 along a. Over all directions they range from 2.90 to 6.39.", "Debye temperature: 455 K, from a mean speed of 3.77 km/s, which is over the single crystal's directions and weights the slowest waves most.", "Cahill's model gives 1.02 W/(m K) at 300 K for the conductivity that its lattice would have as a glass, which is roughly the least that it could have.", "In SCAN it is a metal, whose electrons carry and scatter heat, so Slack's estimate is left out."]}, "run_times": {"this_calculation": ["The learned potential PET-OMat, finite-difference Hessian to precondition DFT's relaxation, 2 runs (4 atoms): 1 s each on 4 vCPUs (Intel Xeon).", "VASP, SCAN relaxation in a fixed cell for the elastic constants, 2 runs (4 atoms, 19×19×19 k-mesh, 1 step): 5.9 to 7.8 min each on 32 vCPUs (Intel Xeon).", "Together these used 7.3 vCPU-hours."]}}